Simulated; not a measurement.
{"formula": "LiTaO3", "space_group": "P2_13", "property": "Seebeck coefficient against doping and temperature", "of": {"carriers": "holes"}, "method": {"name": "Boltzmann equation at a constant relaxation time, on HSE06's bands with spin–orbit coupling, as our own script fitted them to its levels and r²SCAN's", "program": "The DFT code and BoltzTraP2 26.3.1", "known_error": "In our only tests with gaps over 1 eV in r²SCAN, on three oxides and TiCoSb, whose gaps reach 2.2 eV, it fell short of all 14 measured coefficients, typically by a third."}, "notes": ["BoltzTraP2 interpolated the bands from 116 k-points that symmetry leaves distinct, and misses further points near the edges by about 2 meV.", "Each mass is that of one parabolic band with as many holes and the same conductivity or Seebeck coefficient.", "While one sign of carrier conducts, the coefficient depends on how the relaxation time changes with energy, and not on its length. The second set of values has scattering in proportion to the density of states, which in doped crystals missed measurements by more, nearly always falling short, and sometimes had the wrong sign.", "Doping only moves the Fermi level in the static crystal's bands, which is crude at 10²¹ per cm³. Phonon drag and polarons are left out, and whether the crystal can be so doped or so heated isn't calculated.", "The remaining notes are on the crystal's structure and ground state.", "In a wide-gap oxide of Ti, V, Nb, Ta, Mo or W, the gap in r²SCAN is typically 0 to 15% below the measured edge of absorption, by our tests."], "caution": "Some of these results are doubtful; see the notes after them.", "values": {"net_doping_per_cm3": [1e+18, 1e+19, 1e+20, 1e+21], "seebeck_coefficient_microvolt_per_K": {"300 K": [797, 599, 401, 209], "600 K": [855, 657, 459, 260], "900 K": [887, 689, 490, 292]}, "seebeck_coefficient_with_scattering_by_density_of_states_microvolt_per_K": {"300 K": [731, 533, 338, 163], "600 K": [831, 633, 435, 241], "900 K": [875, 677, 478, 282]}, "conductivity_over_relaxation_time_1e18_per_ohm_m_s": {"300 K": [0.0079, 0.079, 0.79, 7.2], "600 K": [0.0055, 0.055, 0.54, 5.2], "900 K": [0.0043, 0.043, 0.43, 4.1]}, "fermi_level_below_the_valence_band_top_eV": {"300 K": [-0.18, -0.12, -0.06, 0.01], "600 K": [-0.42, -0.3, -0.18, -0.05], "900 K": [-0.67, -0.49, -0.31, -0.13]}, "conductivity_mass_in_electron_masses": {"300 K": [3.6, 3.6, 3.6, 3.9], "600 K": [5.2, 5.2, 5.2, 5.4], "900 K": [6.6, 6.6, 6.6, 6.8]}, "seebeck_mass_in_electron_masses": {"300 K": [10, 10, 10, 10], "600 K": [8.2, 8.2, 8.2, 8.0], "900 K": [7.0, 7.0, 7.0, 6.8]}, "highest_power_factor_over_relaxation_time_1e10_W_per_m_K2_s": {"300 K": 32, "600 K": 35, "900 K": 35}, "doping_at_that_power_factor_per_cm3": {"300 K": 1e+21, "600 K": 1e+21, "900 K": 1e+21}, "seebeck_coefficient_at_that_power_factor_microvolt_per_K": {"300 K": 209, "600 K": 260, "900 K": 292}, "gap_of_these_bands_eV": 5.1}, "structure": {"cell": {"a": 5.975}, "sites": [["Li", "4a", 0.3757, 0.3757, 0.3757], ["Ta", "4a", 0.084, 0.084, 0.084], ["O", "12b", 0.0061, 0.2781, 0.3512]], "relaxed_in": "r²SCAN", "starting_structure": "a calculated one from the Alexandria database"}, "ground_state": {"method": "r²SCAN", "program": "dft", "energy_above_hull_meV_per_atom": 48, "magnetic_order": "none"}, "notes_on_the_results": {"notes": ["The bands are r²SCAN's, corrected by a fit to HSE06's own levels at 34 k-points. Near the edges the fit misses a point that is left out of it by about 3 meV, on average.", "The bands have a gap of 5.10 eV, against a gap of 4.03 eV in r²SCAN with spin–orbit coupling.", "Within 0.3 eV of their top, the valence bands have maxima at a point near k = (0.37, 0, 0.35) (12 valleys), at M (3 valleys, 0.04 eV lower), at a point near k = (0.17, 0.17, 0.17) (8 valleys, in one spin–orbit branch, 0.14 eV lower), at Γ (one valley, in one spin–orbit branch, 0.23 eV lower) and further off at other points. Here k is in the reciprocal axes of the conventional cell. Valleys with a barrier of under 15 meV between them count as one. Where the coupling parts the spins, a valley that is named for a point may lie beside it.", "The highest power factor is sought among the dopings of 10¹⁷ to 10²¹ per cm³ that give the coefficient the carriers' own sign, and leave the Fermi level within 0.5 eV of the gap. At 300, 600 and 900 K it is still rising at one of those limits.", "The remaining notes are on the crystal's structure and ground state.", "The crystal lies 48 meV per atom above another structure of this formula, a measured one (COD 2101846) in space group R3c."]}, "run_times": {"this_property": ["r²SCAN+SOC single point with band energies, 7 runs (20 atoms, 54 k-points): from 9 s (bands at 22 k-points) to 40 s (bands at 61 k-points) on 16 vCPUs, summing to 2.1 min.", "Gaussian-process model of a hybrid's correction to the bands, 3 runs: 1 to 2 s each on 4 vCPUs (AMD EPYC), summing to 4 s.", "HSE06+SOC single point with band energies, 3 runs (20 atoms, 3×3×3 k-mesh, light settings): from 2.8 min (bands at 9 k-points) to 5.0 min (bands at 12 k-points) on 16 vCPUs (Intel Xeon), summing to 12 min.", "BoltzTraP2, band interpolation and Boltzmann transport (20 atoms, 32 bands, 116 irreducible k-points): 7 s on 4 vCPUs (AMD EPYC).", "BoltzTraP2, band interpolation and search for valleys (20 atoms, 32 bands, 116 irreducible k-points): 3 s on 4 vCPUs (AMD EPYC).", "Together these used 3.9 vCPU-hours."]}}